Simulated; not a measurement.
{"formula": "FrRbCu2Po2", "space_group": "Cm", "property": "electric field gradients and quadrupole couplings", "method": {"name": "r²SCAN+rVV10", "program": "dft", "known_error": "In our tests on 74 crystals, 83 quadrupole couplings of various elements lay typically 10% from the measured ones, and within 25% four times in five, though small ones can be far off."}, "notes": ["The gradients are for atoms at rest. Vzz is the tensor's principal value of largest size. A coupling is the size of eQVzz/h, for the isotope's tabulated quadrupole moment Q (Stone, IAEA, INDC(NDS)-0833, 2021). A site's number counts its element's sites in the structure's order.", "Spin–orbit coupling is left out, which can move the gradients at and beside Po. In our tests it moved some heavy elements' by next to nothing, and Bi's in Bi₂Se₃ by over half.", "The remaining notes are on the crystal's structure and ground state.", "Nearly all the compounds of Fr and Po from which the hull is built are copies of like elements' compounds, so a missing competing phase is likelier than usual.", "Without spin–orbit coupling, the gap in r²SCAN+rVV10 of a compound of Pb, Bi or Po can be far wider than the real one, as it is in PbTe and Bi₂Te₃."], "caution": "Some of these results are doubtful; see the notes after them.", "values": {"sites": {"Fr": {"Vzz_1e21_V_per_m2": 8.73, "asymmetry": 0.52}, "Rb": {"Vzz_1e21_V_per_m2": -1.59, "asymmetry": 0.84, "isotope": "87Rb", "quadrupole_coupling_size_MHz": 5.13, "highest_NQR_line_MHz": 2.85}, "Cu1": {"Vzz_1e21_V_per_m2": 8.52, "asymmetry": 0.19, "Vzz_axis": "at 85° to its shortest bond (to Cu)", "isotope": "63Cu", "quadrupole_coupling_size_MHz": 45.3, "highest_NQR_line_MHz": 22.8}, "Cu2": {"Vzz_1e21_V_per_m2": 8.45, "asymmetry": 0.2, "Vzz_axis": "at 85° to its shortest bond (to Cu)", "isotope": "63Cu", "quadrupole_coupling_size_MHz": 44.9, "highest_NQR_line_MHz": 22.6}, "Po1": {"Vzz_1e21_V_per_m2": -36.8, "asymmetry": 0.97}, "Po2": {"Vzz_1e21_V_per_m2": -33.4, "asymmetry": 0.95}}}, "structure": {"cell": {"a": 14.618, "b": 4.437, "c": 6.791, "beta": 103.33}, "sites": [["Fr", "2a", 0, 0, 0], ["Rb", "2a", 0.2037, 0, 0.587], ["Cu", "2a", 0.3198, 0, 0.2165], ["Cu", "2a", 0.8797, 0, 0.3688], ["Po", "2a", 0.4751, 0, 0.5164], ["Po", "2a", 0.7269, 0, 0.063]], "relaxed_in": "r²SCAN+rVV10", "starting_structure": "a guess, made by putting other elements into another crystal's structure, with its cell estimated from like compounds, by learned potentials and a fit to DFT's volumes"}, "ground_state": {"method": "r²SCAN+rVV10", "program": "dft", "energy_above_hull_meV_per_atom": 86, "magnetic_order": "none"}, "notes_on_the_results": {"notes": ["By Löwdin's projections, Cu1's d orbitals hold 9.87 electrons, and dxy + dx²−y² − (dxz + dyz)/2 − dz² is −0.04, with z along the axis of Vzz; Cu2's d orbitals hold 9.87 electrons, and dxy + dx²−y² − (dxz + dyz)/2 − dz² is −0.04, with z along the axis of Vzz. These counts move charge from anions to cations, so they compare only between sites with like neighbours, and to about 0.03 electron. A positive imbalance makes Vzz more positive, but uneven p orbitals, which aren't counted, often outweigh it.", "We haven't compared a gradient at Fr, Po1 and Po2 with measurement, so the known error doesn't cover it.", "Where the asymmetry is near 1, Vzz's sign and axis say little."]}, "run_times": {"this_property": ["r²SCAN+rVV10 single point with electric field gradients, 2 runs (6 atoms): 24 s (960 k-points) and 1.8 min (1,920 k-points) on 16 vCPUs.", "r²SCAN+rVV10 single point (6 atoms, 432 k-points): 47 s on 16 vCPUs (Intel Xeon).", "Together these used 47 vCPU-minutes."]}}